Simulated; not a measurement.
{"case": "Cu as an interstitial at the interface of Si₀.₇₅Ge₀.₂₅ on Si(001)", "method": "The results below are calculated by density functional theory, and not measured. Each follows the name of its functional. The learned potential PET-MAD relaxed 147 starting structures. From its lowest, the roomiest holes, forms found in other regions and displacements of the best, r²SCAN in our DFT code (PAW, 500 eV, Gaussian smearing of 0.1 eV) relaxed 50 to 0.02 eV/Å on a shifted 3×3 k-mesh, and gave the listed sites' values on 7×7. The cell keeps the clean superlattice's size. HSE06, also in our DFT code, ran on the whole cell at r²SCAN's structures. Its value is its difference from r²SCAN on 3×3, added to r²SCAN's. Taking that on 2×2 instead moves the energies and shifts that are given by up to 0.01 eV. Band edges are the bulk crystal's in the same functional, placed in the cell by the potential at its atoms. For the lower density, only each region's lowest site, and any undistorted rival of a distorted one, were relaxed again by r²SCAN in a wider cell, with spin where they had it and values on 4×4. The meshes leave a change of under about 0.03 eV between the densities unresolved. A site has spin only where a moment is given. Nothing has spin–orbit coupling.", "check_against_measurements": "Eight partition energies, of B, P and As between Si or Ge and SiGe and of Be and Zn at junctions on GaAs and InP, were compared with values worked out from measured concentrations, after scaling to the measured alloy where that differed. r²SCAN had the preferred side right in all eight and missed them by 0.05 eV (root mean square), and HSE06 by 0.07 eV, against 0.12 eV for guessing no preference. Arsenic was tested only against Ge, and the values on Si are means over two ordered alloys, of which that with 25% Ge gave P no preference. No measurement tested the segregation energies to the interface itself, the shifts, the offsets, any interstitial, any other dopant or host, or any other sort of junction.", "numerical_checks": "In 13 cases at such junctions, r²SCAN single points in VASP came within 0.02 eV of our DFT code's for one segregation energy each and any shift, and a finer k-mesh moved those by up to 0.02 eV. A longer search found no lower site for that energy. In eight more, with Li, Na, Cu, Br, Tl, Pb, Sc and Cd, r²SCAN in VASP came within 0.03 eV.", "limits": "This is one ordered interface at 0 K, with one dopant atom in each cell. It has no steps, dislocations, vacancies, clusters or second phases, which can dominate a real sample, and nothing tests whether so much of the dopant would dissolve.", "interface": "Calculated figures here are r²SCAN's, unless another method is named. The cell is a coherent (001) superlattice of 27 Å of Si and 28 Å of Si₀.₇₅Ge₀.₂₅, in the diamond structure, at r²SCAN's lattice constant of Si (a = 5.444 Å). The Si₀.₇₅Ge₀.₂₅ is compressed by 0.9% in the plane. The Si₀.₇₅Ge₀.₂₅ is an ordered stand-in for the random alloy, in which every atom has one Ge and three Si neighbours. Its planes come in pairs, alternately of pure Si and half Ge, and it ends at both faces in one plane of pure Si. The atoms and the period were relaxed in r²SCAN from the ideal lattice's sites. No intermixed or stepped interface was tried, and there are no dislocations.", "definitions": "The segregation energy is that of the cell with Cu on the lowest site found at the interface, less that with it on the lowest found in one side's interior, both as an interstitial. It is negative where the dopant prefers the interface, which reaches from about 2.7 Å under the boundary to 2.8 Å over it. The boundary is the height at which Si, below, meets Si₀.₇₅Ge₀.₂₅. The energies in sites count from that lowest site at the interface. Every cell is neutral and has one dopant, so in an interior too the dopants form a sheet. Its carriers can pass to the other side, 1 to 2 nm away, so that reference isn't a bulk crystal's at a set Fermi level. The shift is the rise that the dopant gives to the bands of Si₀.₇₅Ge₀.₂₅ against those of Si, from the electrostatic potential at each side's deep atoms, followed along its slope to the boundary. Only one of the cell's two interfaces is doped. An offset is the edge of Si₀.₇₅Ge₀.₂₅ less that of Si. Cu was also tried in place of Ge or Si, with DFT only where the potential put that near the lowest. Sites that replace different atoms are compared at the chemical potentials that the crystals Si and Si₃Ge set.", "warnings": ["The alloy is one ordered arrangement. In r²SCAN two such alloys on Si departed from a steady trend with Ge by about 0.1 eV in the conduction offset and 0.06 eV in donors' energies, so smaller values needn't have a random alloy's sign."], "dopant_density_in_1e14_per_cm2": 1.69, "segregation_energy_eV": {"from the interior of Si": {"r2SCAN": -0.03, "HSE06": -0.02}, "from the interior of Si₀.₇₅Ge₀.₂₅": {"r2SCAN": -0.08, "HSE06": -0.07}}, "band_offset_shift_eV": {"r2SCAN": null, "HSE06": null}, "lowest_site_at_the_interface": {"relaxed_in": "r2SCAN", "place": "the interface", "sort": "as an interstitial", "height_over_the_boundary_A": -0.8, "neighbours": "9 Si at 2.38 to 2.76 Å"}, "partition_energy_eV": {"inside Si₀.₇₅Ge₀.₂₅ less inside Si": {"r2SCAN": 0.06, "HSE06": 0.05}}, "band_offsets_eV": {"r2SCAN": {"clean": {"valence": 0.17, "conduction": -0.06}}, "HSE06": {"clean": {"valence": 0.2, "conduction": -0.05}}}, "at_a_lower_density_in_r2SCAN": {"dopant_density_in_1e14_per_cm2": 0.84, "segregation_energy_eV": {"from the interior of Si": -0.02, "from the interior of Si₀.₇₅Ge₀.₂₅": -0.07}, "band_offset_shift_eV": null, "neighbours_at_the_interface": "10 Si at 2.39 to 2.86 Å"}, "sites": [{"relaxed_in": "r2SCAN", "place": "the interior of Si", "sort": "as an interstitial", "height_over_the_boundary_A": -14.3, "neighbours": "10 Si at 2.41 to 2.75 Å", "counts_as_the_interface": false, "energy_eV": {"r2SCAN": 0.03}}, {"relaxed_in": "r2SCAN", "place": "the interior of Si", "sort": "as an interstitial", "height_over_the_boundary_A": -12.9, "neighbours": "10 Si at 2.41 to 2.75 Å", "counts_as_the_interface": false, "energy_eV": {"r2SCAN": 0.03, "HSE06": 0.02}}, {"relaxed_in": "r2SCAN", "place": "the interface", "sort": "as an interstitial", "height_over_the_boundary_A": -2.0, "neighbours": "10 Si at 2.40 to 2.76 Å", "counts_as_the_interface": true, "energy_eV": {"r2SCAN": 0.05, "HSE06": 0.04}, "band_offset_shift_eV": {"r2SCAN": null, "HSE06": null}}, {"relaxed_in": "r2SCAN", "place": "the interface", "sort": "as an interstitial", "height_over_the_boundary_A": -0.8, "neighbours": "9 Si at 2.38 to 2.76 Å", "counts_as_the_interface": true, "energy_eV": {"r2SCAN": 0.0, "HSE06": 0.0}, "band_offset_shift_eV": {"r2SCAN": null, "HSE06": null}}, {"relaxed_in": "r2SCAN", "place": "the interface", "sort": "as an interstitial", "height_over_the_boundary_A": -0.7, "neighbours": "9 Si at 2.40 to 2.75 Å and 1 Ge at 2.81 Å", "counts_as_the_interface": true, "energy_eV": {"r2SCAN": 0.06}, "band_offset_shift_eV": {"r2SCAN": null}}, {"relaxed_in": "r2SCAN", "place": "the interface", "sort": "as an interstitial", "height_over_the_boundary_A": 0.5, "neighbours": "6 Si at 2.36 to 2.57 Å and 1 Ge at 2.63 Å", "counts_as_the_interface": true, "energy_eV": {"r2SCAN": 0.09}, "band_offset_shift_eV": {"r2SCAN": null}}, {"relaxed_in": "r2SCAN", "place": "the interior of Si₀.₇₅Ge₀.₂₅", "sort": "as an interstitial", "height_over_the_boundary_A": 16.0, "neighbours": "6 Si at 2.36 to 2.65 Å and 1 Ge at 2.57 Å", "counts_as_the_interface": false, "energy_eV": {"r2SCAN": 0.08, "HSE06": 0.07}}, {"relaxed_in": "r2SCAN", "place": "the interior of Si₀.₇₅Ge₀.₂₅", "sort": "as an interstitial", "height_over_the_boundary_A": 17.2, "neighbours": "6 Si at 2.37 to 2.67 Å and 1 Ge at 2.55 Å", "counts_as_the_interface": false, "energy_eV": {"r2SCAN": 0.09}}], "change_in_an_electrons_potential_energy": {"about": "In r²SCAN, with the dopant on that lowest site: the median over the other atoms in slices of 4 Å, against the deep atoms of Si.", "height_over_the_boundary_A": [-26, -22, -18, -14, -10, -6, -2, 2, 6, 10, 15, 18, 21, 26], "eV": [0.04, 0.04, 0.03, 0.01, -0.02, -0.08, -0.25, -0.11, -0.02, 0.02, 0.04, 0.04, 0.05, 0.05]}, "why_null": ["For r²SCAN's shift, HSE06's shift, the lower density's shift and a shift in sites: the doped cell has a partly filled band or bent bands, so that the shift depends on where it's read."], "structures": {"about": "Cartesian positions in Å, both relaxed in r²SCAN. The doped one has the lowest site at the interface, and began from PET-MAD's relaxed structure. Atoms count from 1.", "cell": [[7.6995, 0.0, 0.0], [0.0, 7.6995, 0.0], [0.0, 0.0, 54.8742]], "boundary_z": 27.24, "clean": ["Si 3.846 1.933 0.700", "Si -0.004 5.783 0.701", "Si 3.846 5.768 0.700", "Si -0.004 1.918 0.701", "Si 0.004 0.001 2.069", "Si 3.854 3.850 2.068", "Si 3.840 0.001 2.056", "Si -0.010 3.850 2.056", "Si 1.925 0.001 3.429", "Si 5.775 3.850 3.429", "Si 5.769 0.001 3.417", "Si 1.920 3.850 3.417", "Si 1.923 1.928 4.784", "Si 5.772 5.778 4.784", "Si 1.923 5.772 4.784", "Si 5.773 1.923 4.784", "Si 3.848 1.926 6.145", "Si -0.002 5.776 6.145", "Si 3.848 5.774 6.145", "Si -0.002 1.924 6.145", "Si -0.001 0.000 7.507", "Si 3.849 3.850 7.507", "Si 3.847 0.000 7.505", "Si -0.003 3.850 7.505", "Si 1.924 0.000 8.868", "Si 5.773 3.850 8.868", "Si 5.773 0.000 8.866", "Si 1.923 3.850 8.866", "Si 1.923 1.925 10.228", "Si 5.774 5.775 10.228", "Si 1.924 5.774 10.228", "Si 5.773 1.925 10.228", "Si 3.849 1.925 11.589", "Si -0.001 5.775 11.589", "Si 3.849 5.774 11.589", "Si -0.001 1.925 11.589", "Si -0.001 0.000 12.950", "Si 3.849 3.850 12.950", "Si 3.849 0.000 12.950", "Si -0.001 3.850 12.950", "Si 1.924 0.000 14.311", "Si 5.774 3.850 14.311", "Si 5.774 0.000 14.311", "Si 1.924 3.850 14.311", "Si 1.925 1.925 15.672", "Si 5.774 5.775 15.672", "Si 1.924 5.775 15.672", "Si 5.774 1.925 15.671", "Si 3.850 1.925 17.033", "Si 0.000 5.774 17.033", "Si 3.849 5.775 17.033", "Si 0.000 1.926 17.032", "Si 0.000 0.000 18.393", "Si 3.849 3.850 18.392", "Si 3.850 0.000 18.395", "Si 0.001 3.850 18.394", "Si 1.924 0.001 19.754", "Si 5.774 3.850 19.753", "Si 5.776 0.000 19.755", "Si 1.926 3.850 19.755", "Si 1.926 1.924 21.116", "Si 5.776 5.774 21.115", "Si 1.926 5.776 21.115", "Si 5.775 1.927 21.115", "Si 3.851 1.923 22.476", "Si 0.001 5.772 22.476", "Si 3.851 5.778 22.476", "Si 0.001 1.928 22.476", "Si -0.001 0.001 23.831", "Si 3.849 3.851 23.831", "Si 3.854 0.001 23.844", "Si 0.005 3.851 23.844", "Si 1.919 0.001 25.192", "Si 5.769 3.850 25.192", "Si 5.784 0.001 25.205", "Si 1.934 3.850 25.205", "Si 1.928 1.918 26.560", "Si 5.777 5.768 26.560", "Si 1.928 5.782 26.560", "Si 5.777 1.933 26.560", "Si 3.853 1.898 27.918", "Si 0.003 5.748 27.918", "Si 3.853 5.802 27.918", "Si 0.003 1.952 27.918", "Ge -0.027 0.001 29.292", "Ge 3.822 3.850 29.292", "Si 3.879 0.001 29.307", "Si 0.029 3.850 29.307", "Ge 1.944 0.000 30.704", "Ge 5.794 3.849 30.704", "Si 5.760 0.000 30.717", "Si 1.910 3.850 30.717", "Si 1.927 1.941 32.093", "Si 5.776 5.791 32.093", "Si 1.927 5.758 32.093", "Si 5.776 1.908 32.093", "Si 3.851 1.904 33.449", "Si 0.002 5.754 33.448", "Si 3.851 5.795 33.448", "Si 0.002 1.945 33.448", "Ge -0.022 0.000 34.829", "Ge 3.828 3.850 34.829", "Si 3.871 0.000 34.832", "Si 0.022 3.849 34.832", "Ge 1.947 -0.001 36.241", "Ge 5.796 3.849 36.241", "Si 5.756 -0.001 36.242", "Si 1.907 3.849 36.242", "Si 1.925 1.943 37.624", "Si 5.775 5.793 37.624", "Si 1.925 5.755 37.624", "Si 5.775 1.905 37.624", "Si 3.850 1.905 38.979", "Si 0.000 5.754 38.980", "Si 3.850 5.794 38.980", "Si 0.000 1.944 38.980", "Ge -0.022 0.000 40.361", "Ge 3.828 3.849 40.361", "Si 3.869 0.000 40.362", "Si 0.018 3.849 40.363", "Ge 1.946 0.000 41.774", "Ge 5.795 3.850 41.773", "Si 5.754 -0.001 41.772", "Si 1.904 3.850 41.772", "Si 1.923 1.944 43.155", "Si 5.773 5.794 43.155", "Si 1.923 5.755 43.155", "Si 5.773 1.905 43.155", "Si 3.848 1.905 44.511", "Si -0.002 5.756 44.510", "Si 3.848 5.793 44.510", "Si -0.002 1.943 44.511", "Ge -0.023 -0.001 45.893", "Ge 3.827 3.850 45.893", "Si 3.866 -0.001 45.892", "Si 0.017 3.850 45.892", "Ge 1.945 0.000 47.306", "Ge 5.795 3.850 47.306", "Si 5.752 0.000 47.302", "Si 1.901 3.849 47.302", "Si 1.922 1.945 48.687", "Si 5.772 5.795 48.686", "Si 1.922 5.754 48.686", "Si 5.772 1.904 48.686", "Si 3.847 1.909 50.042", "Si -0.003 5.758 50.042", "Si 3.847 5.791 50.042", "Si -0.003 1.941 50.041", "Ge -0.020 0.000 51.430", "Ge 3.830 3.850 51.430", "Si 3.864 0.000 51.417", "Si 0.014 3.850 51.418", "Ge 1.952 0.001 52.843", "Ge 5.801 3.850 52.842", "Si 5.745 0.000 52.828", "Si 1.895 3.850 52.828", "Si 1.921 1.952 54.216", "Si 5.771 5.802 54.217", "Si 1.921 5.748 54.217", "Si 5.771 1.899 54.217"], "doped": ["Si 3.850 1.928 0.683", "Si 0.000 5.778 0.683", "Si 3.850 5.764 0.683", "Si 0.000 1.914 0.683", "Si 0.008 -0.004 2.049", "Si 3.858 3.846 2.049", "Si 3.843 -0.004 2.036", "Si -0.007 3.846 2.036", "Si 1.929 -0.004 3.409", "Si 5.778 3.846 3.409", "Si 5.773 -0.004 3.396", "Si 1.923 3.846 3.396", "Si 1.926 1.924 4.761", "Si 5.776 5.774 4.761", "Si 1.926 5.768 4.761", "Si 5.776 1.918 4.761", "Si 3.851 1.922 6.121", "Si 0.001 5.772 6.121", "Si 3.851 5.770 6.121", "Si 0.001 1.920 6.121", "Si 0.003 -0.004 7.480", "Si 3.853 3.846 7.481", "Si 3.850 -0.004 7.479", "Si 0.001 3.846 7.479", "Si 1.927 -0.004 8.840", "Si 5.777 3.846 8.841", "Si 5.776 -0.004 8.838", "Si 1.926 3.846 8.839", "Si 1.927 1.921 10.199", "Si 5.777 5.772 10.199", "Si 1.927 5.771 10.199", "Si 5.777 1.921 10.199", "Si 3.852 1.921 11.557", "Si 0.002 5.772 11.559", "Si 3.852 5.772 11.557", "Si 0.002 1.921 11.559", "Si 0.003 -0.003 12.919", "Si 3.853 3.846 12.915", "Si 3.852 -0.003 12.917", "Si 0.003 3.846 12.917", "Si 1.929 -0.003 14.278", "Si 5.776 3.846 14.275", "Si 5.777 -0.003 14.277", "Si 1.929 3.846 14.275", "Si 1.930 1.923 15.636", "Si 5.776 5.770 15.636", "Si 1.930 5.770 15.636", "Si 5.776 1.923 15.636", "Si 3.853 1.922 16.998", "Si 0.003 5.768 16.992", "Si 3.853 5.771 16.998", "Si 0.003 1.924 16.991", "Si 0.003 -0.003 18.343", "Si 3.854 3.846 18.360", "Si 3.854 -0.003 18.358", "Si 0.004 3.846 18.355", "Si 1.920 -0.003 19.708", "Si 5.781 3.846 19.718", "Si 5.786 -0.003 19.710", "Si 1.927 3.846 19.719", "Si 1.920 1.916 21.073", "Si 5.789 5.775 21.073", "Si 1.920 5.777 21.072", "Si 5.788 1.918 21.074", "Si 3.854 1.892 22.410", "Si 0.005 5.778 22.447", "Si 3.854 5.802 22.410", "Si 0.005 1.915 22.447", "Si 0.005 -0.003 23.812", "Si 3.846 3.847 23.708", "Si 3.859 -0.003 23.814", "Si 0.005 3.846 23.805", "Si 1.931 -0.004 25.169", "Si 5.707 3.846 25.132", "Si 5.784 -0.004 25.181", "Si 1.994 3.846 25.152", "Si 1.950 1.905 26.547", "Si 5.767 5.771 26.545", "Si 1.950 5.786 26.547", "Si 5.767 1.921 26.545", "Si 3.860 1.890 27.921", "Si 0.011 5.767 27.935", "Si 3.860 5.801 27.921", "Si 0.011 1.924 27.934", "Ge -0.024 -0.004 29.351", "Ge 3.829 3.846 29.294", "Si 3.884 -0.004 29.312", "Si 0.035 3.846 29.323", "Ge 1.971 -0.005 30.732", "Ge 5.795 3.845 30.715", "Si 5.742 -0.005 30.747", "Si 1.922 3.845 30.728", "Si 1.935 1.942 32.106", "Si 5.778 5.782 32.106", "Si 1.935 5.749 32.106", "Si 5.778 1.908 32.106", "Si 3.856 1.903 33.462", "Si 0.007 5.748 33.455", "Si 3.856 5.787 33.462", "Si 0.007 1.942 33.455", "Ge -0.017 -0.005 34.834", "Ge 3.832 3.845 34.845", "Si 3.876 -0.004 34.841", "Si 0.027 3.845 34.840", "Ge 1.951 -0.005 36.247", "Ge 5.803 3.845 36.250", "Si 5.762 -0.004 36.248", "Si 1.909 3.845 36.252", "Si 1.929 1.938 37.630", "Si 5.781 5.790 37.629", "Si 1.929 5.752 37.630", "Si 5.781 1.901 37.629", "Si 3.855 1.901 38.982", "Si 0.005 5.752 38.985", "Si 3.855 5.790 38.982", "Si 0.005 1.939 38.985", "Ge -0.017 -0.004 40.365", "Ge 3.833 3.845 40.362", "Si 3.874 -0.004 40.364", "Si 0.024 3.845 40.364", "Ge 1.951 -0.004 41.774", "Ge 5.800 3.845 41.773", "Si 5.759 -0.004 41.773", "Si 1.910 3.845 41.772", "Si 1.929 1.940 43.153", "Si 5.778 5.790 43.153", "Si 1.929 5.751 43.153", "Si 5.778 1.901 43.154", "Si 3.853 1.902 44.508", "Si 0.003 5.752 44.507", "Si 3.853 5.789 44.508", "Si 0.003 1.940 44.507", "Ge -0.018 -0.004 45.888", "Ge 3.832 3.846 45.889", "Si 3.871 -0.004 45.887", "Si 0.022 3.846 45.887", "Ge 1.950 -0.004 47.299", "Ge 5.800 3.846 47.299", "Si 5.757 -0.004 47.295", "Si 1.907 3.846 47.296", "Si 1.927 1.941 48.677", "Si 5.777 5.791 48.677", "Si 1.927 5.750 48.677", "Si 5.777 1.900 48.677", "Si 3.851 1.905 50.031", "Si 0.002 5.755 50.031", "Si 3.851 5.787 50.031", "Si 0.002 1.937 50.031", "Ge -0.016 -0.004 51.418", "Ge 3.834 3.846 51.418", "Si 3.867 -0.004 51.405", "Si 0.018 3.846 51.405", "Ge 1.955 -0.004 52.829", "Ge 5.805 3.846 52.829", "Si 5.749 -0.004 52.814", "Si 1.899 3.846 52.814", "Si 1.924 1.948 54.201", "Si 5.774 5.798 54.201", "Si 1.924 5.744 54.201", "Si 5.774 1.894 54.201", "Cu -0.010 3.846 26.451"]}, "run_times": ["r²SCAN relaxation in our DFT code, 55 runs (160 to 321 atoms): 84 to 613 s each on 16 vCPUs (AMD EPYC, Intel Xeon).", "search of the dopant's sites with the learned potential PET-MAD (160 atoms): 402 s on 16 vCPUs (AMD EPYC).", "r²SCAN single point in our DFT code, 28 runs (2 to 161 atoms): 4 to 567 s each on 16 vCPUs (AMD EPYC, Intel Xeon).", "run in our DFT code that needed a larger machine (160 atoms): 154 s on 16 vCPUs (AMD EPYC).", "HSE06 single point in our DFT code (160 atoms): 221 s on 60 vCPUs (Intel Xeon).", "HSE06 single point in our DFT code, 4 runs (161 atoms): 174 to 214 s each on 32 vCPUs (AMD EPYC).", "HSE06 single point in our DFT code, 5 runs (160 to 161 atoms): 110 to 199 s each on 16 vCPUs (AMD EPYC).", "r²SCAN single point in our DFT code (320 atoms): 322 s on 60 vCPUs (Intel Xeon).", "r²SCAN single point in our DFT code, 3 runs (321 atoms): 353 to 399 s each on 32 vCPUs (AMD EPYC).", "r²SCAN band edges of a bulk crystal in our DFT code, 4 runs (2 to 8 atoms): 4 to 18 s each on 16 vCPUs (AMD EPYC).", "HSE06 band edges of a bulk crystal in our DFT code, 2 runs (2 to 8 atoms): 6 to 17 s each on 16 vCPUs (AMD EPYC)."]}